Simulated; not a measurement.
{"formula": "TiC", "space_group": "Fm-3m", "property": "the thermal expansion, the Grüneisen parameter, and the volume and bulk modulus when warm", "method": {"name": "quasi-harmonic phonons, starting from the crystal as relaxed in r²SCAN", "program": "The DFT code; the learned potential PET-OMAD; the learned potential PET-MAD; the learned potential PET-OMat", "settings": {"functional": "r2SCAN", "axes": false}, "run_in": "r²SCAN", "by_quantity": ["bulk modulus: r²SCAN, Reuss's bound at 300 K", "Grüneisen parameter, linear thermal expansion: r²SCAN, quasi-harmonic to first order, at 300 K", "heat capacity: r²SCAN, quasi-harmonic to first order, at constant pressure, with the electrons' part, if any, at 300 K", "mean linear thermal expansion: r²SCAN, quasi-harmonic to first order"], "in_general": "Phonons at a few wavevectors are calculated with the crystal pulled and pushed, after relaxing it in the chosen functional. Grüneisen's relation gives the expansion, at the volume of 0 K. Further anharmonicity and magnetic disorder are left out. For 50 simple crystals at 300 K, PBEsol and r²SCAN were typically 5–10% off measurement, and one time in ten a quarter off (Adachi, 2009; Corruccini and Gniewek, 1961; others). The DFT code gives the forces and stresses. Our own scripts take the compliance and the phonons by finite differences, and sum over the modes. Learned potentials, on structures that they relaxed, usually guide the choice of wavevectors and swelling.", "caveats": ["Learned potentials only chose its wavevectors and screened its stability.", "This first-order formula was chosen here over the full quasi-harmonic one because it matched measured expansions better, and this crystal may have been among those compared."]}, "structure": {"cell": {"a": 4.328}, "sites": [["Ti", "4a", 0, 0, 0], ["C", "4b", 0.5, 0.5, 0.5]], "relaxed_in": "r²SCAN", "starting_structure": "a measured one from the Crystallography Open Database"}, "values": {"mean_linear_thermal_expansion_at_300_K_by_r²SCAN_in_10⁻⁶/K": 5.9, "mean_linear_thermal_expansion_from_300_to_1000_K_by_r²SCAN_in_10⁻⁶/K": 7.5, "mean_Grüneisen_parameter_at_300_K_by_r²SCAN": 1.62, "thermal_pressure_coefficient_at_300_K_by_r²SCAN_in_MPa/K": 4.53, "Reuss_bulk_modulus_at_300_K_by_r²SCAN_in_GPa": "253.9 (and 262.5 at 0 K without vibrations)", "heat_capacity_at_constant_pressure_at_300_K_by_r²SCAN_in_J/(K·mol_of_atoms)": 17.3, "volume_at_300_K_with_vibrations_by_r²SCAN_in_Å³_per_atom": "10.23 (and 10.13 without them)", "mean_linear_thermal_expansion_at_300_K_in_the_full_quasi-harmonic_approximation_by_r²SCAN_in_10⁻⁶/K": 6.0, "share_of_the_positive_part_of_the_expansion_at_300_K_that_modes_with_a_negative_Grüneisen_parameter_cancel_by_r²SCAN_in_%": 0}, "notes_on_the_results": {"notes": ["Thermal expansion, quasi-harmonic to first order, in the DFT code with r²SCAN. The phonons are frozen waves at 5 special wavevectors, in supercells of up to 8 atoms, with the crystal pulled and pushed by up to 0.8%. The wavevectors were chosen by the learned potentials PET-OMAD and PET-MAD, which give 5.4 and 6.1 × 10⁻⁶/K for the mean coefficient, on structures that the potentials relaxed and DFT didn't. In our tests such a set typically missed a denser one's mean coefficient by 1%, and one time in ten by 4%.", "At 300 K the mean linear coefficient is 5.9 × 10⁻⁶/K. The mean coefficient is 1.4 at 100 K, 4.2 at 200 K, 6.8 at 400 K, 7.3 at 500 K, 7.8 at 700 K, 8.1 at 1000 K and 8.2 at 1300 K, and averages 7.5 from 300 to 1000 K. The modes and the stiffness are kept as at 0 K, so a real crystal's coefficient usually rises further when hot.", "At 300 K the coefficient is the mean Grüneisen parameter, 1.62, times the heat capacity, 2.80 J/(K cm³), over three times the bulk modulus, 256.1 GPa by Reuss's bound, all at the volume that zero-point motion gives at 0 K. The first two multiply to the thermal pressure coefficient, by which the pressure rises at fixed volume: 4.53 MPa/K. The full quasi-harmonic approximation, which lets the crystal soften as it swells and here, as a simplification, takes each frequency as a straight line in the strain, gives 6.0 × 10⁻⁶/K, which is no surer.", "The lower half of the modes, at 296 cm⁻¹ on average and with 97% of their kinetic energy on Ti, have a Grüneisen parameter of 1.74, and add 3.9 × 10⁻⁶/K to the mean coefficient. For the upper half (597 cm⁻¹, 97% on C) those are 1.44 and 2.0. In our test, a finer set of wavevectors typically moved such a parameter by under 0.1, but by up to 0.4, and a frequency by up to 6%. No mode at these wavevectors has a negative Grüneisen parameter.", "Zero-point motion changes the static crystal's volume by +0.76%, and warming to 300 K by a further +0.25%, which makes 10.23 Å³ per atom. That takes the bulk modulus from the static crystal's 262.5 GPa to 253.9. The heat capacity at 300 K is 17.2 J/(K·mol of atoms) at constant volume, and 17.3 at constant pressure. Of each, 0.1 is the electrons'.", "The calculated modes' frequencies follow, in cm⁻¹ at the volume of 0 K, with each one's Grüneisen parameter under an even pressure in brackets. At q = (1/4, 1/4, 1/4), which stands for 12.5% of the zone: 2 × 183 (2.02), 310 (1.23), 2 × 533 (1.71), 663 (1.29). At q = (1/2, 0, 0), which stands for 12.5% of the zone: 2 × 212 (0.87), 294 (2.27), 2 × 499 (1.93), 666 (1.11). At q = (3/4, 1/4, 1/4), which stands for 37.5% of the zone: 273 (2.01), 299 (1.96), 390 (1.46), 546 (1.50), 600 (1.33), 666 (1.20). At q = (1/2, 1/2, 0), which stands for 25.0% of the zone: 238 (2.71), 279 (1.26), 396 (1.46), 554 (1.66), 592 (1.34), 700 (1.14). At W, which stands for 12.5% of the zone: 2 × 329 (1.77), 349 (1.57), 2 × 580 (1.37), 652 (1.24). Here q is in the reciprocal axes of the conventional cell.", "In DFT the crystal is stable at the wavevectors that were calculated, near the volume that zero-point motion gives it, and hasn't been tested elsewhere. The electrons are smeared by 0.25 eV, which can hide an instability that comes from states near the Fermi level. The crystal is stable throughout the zone in the learned potentials PET-OMAD, PET-MAD and PET-OMat, on structures that the potentials relaxed and DFT didn't. Left out are defects, melting and other changes of phase, and any anharmonicity beyond the modes' shift with strain."], "on_the_method": {"caveats": ["The wavevectors were chosen by the learned potentials PET-OMAD and PET-MAD, which give 5.4 and 6.1 × 10⁻⁶/K for the mean coefficient, on structures that the potentials relaxed and DFT didn't. In our tests such a set typically missed a denser one's mean coefficient by 1%, and one time in ten by 4%.", "For the upper half (597 cm⁻¹, 97% on C) those are 1.44 and 2.0. In our test, a finer set of wavevectors typically moved such a parameter by under 0.1, but by up to 0.4, and a frequency by up to 6%."]}}, "run_times": {"this_calculation": ["The learned potential PET-OMAD, relaxation, and quasi-harmonic phonons in supercells (2-atom unit cell): 29 s on 4 vCPUs (AMD EPYC).", "The learned potential PET-MAD, relaxation, and quasi-harmonic phonons in supercells (2-atom unit cell): 31 s on 4 vCPUs (Intel Xeon).", "The learned potential PET-OMat, relaxation, and quasi-harmonic phonons in supercells (2-atom unit cell): 29 s on 4 vCPUs (AMD EPYC).", "r²SCAN single point, 18 runs: from 2 s (2 atoms, 22×22×22 k-mesh) to 19 s (8 atoms, 392 k-points) on 4 vCPUs (AMD EPYC), summing to 3.4 min.", "Together these used 20 vCPU-minutes."]}}